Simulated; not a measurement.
{"formula": "Ca2Rh4Ge3Sb", "space_group": "P-4m2", "property": "Bader charges", "method": {"name": "r²SCAN, with Bader's analysis of the density", "program": "our DFT code", "known_error": "In our tests on over 100 crystals, our DFT code's and VASP's mean charges of an element differed by 0.01 e in the median, and by about 0.3 e at most, in perchlorates, where our DFT code's match a calculation with all the electrons."}, "notes": ["Sites are numbered by element in the order of the structure's list, and are given only where an element's atoms differ by 0.05 e or more.", "A Bader charge is not an oxidation state: in a salt it's usually smaller, and in an alloy it also counts how the atoms share the space.", "Our own script averages the atoms' charges, and gives any maximum of the density on a bond between two like atoms of a non-metal or metalloid to those atoms.", "Electrons between the atoms, as in an electride, count as an atom's unless the density has a maximum there.", "The values leave out spin–orbit coupling."], "structure": {"cell": {"a": 4.275, "c": 10.196}, "sites": [["Ca", "2g", 0, 0.5, 0.243], ["Rh", "1a", 0, 0, 0], ["Rh", "1b", 0.5, 0.5, 0], ["Rh", "2g", 0, 0.5, 0.6379], ["Ge", "1c", 0.5, 0.5, 0.5], ["Ge", "2g", 0, 0.5, 0.8778], ["Sb", "1d", 0, 0, 0.5]], "relaxed_in": "r²SCAN", "starting_structure": "a calculated one from the Alexandria database"}, "values": {"mean_charges_e": {"Ca": 1.44, "Rh": -0.82, "Ge": 0.05, "Sb": 0.23}, "charges_of_unlike_sites_e": {"Rh1": -0.65, "Rh2": -0.65, "Rh3": -0.99}, "mean_basin_volumes_Å3": {"Ca": 13.6, "Rh": 21.3, "Ge": 17.5, "Sb": 21.2}}, "ground_state": {"method": "r²SCAN", "program": "our DFT code", "energy_above_hull_meV_per_atom": 89, "magnetic_order": "none"}, "run_times": {"this_property": ["Our DFT code, r²SCAN single point with Bader charges (10 atoms, 486 k-points): 71 s on 4 vCPUs (Intel Xeon)."]}}